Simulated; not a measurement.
{"formula": "GdCrTeO6", "space_group": "P-31c", "property": "relaxed structure and formation energy", "method": {"name": "r²SCAN+U (U = 1 eV on Cr)", "program": "dft", "known_error": "On oxides and halides with a U in our tests, it missed measured formation enthalpies by 0.03 eV per atom and volumes by 1% on average. Its competing phases and elements may have used any of our builds. Put on one zero, their energies agreed within 0.13 meV per atom in nine of ten, but about one magnetic run in fifty ended in another state."}, "notes": ["A learned potential took the relaxation's first steps, and DFT finished it. No distortion of lower symmetry was looked for, except any that an order of spins or orbitals brings, so the crystal may be unstable against one.", "The values with spin–orbit coupling rest on a further run, with no atom moved and the spins started along c. All the others leave it out.", "The hull is built from a list of measured and predicted phases of these elements, in the same method. Most of those were relaxed by a learned potential and then loosely by DFT, which in a few left the potential's cell as it was.", "The energies of the metals with a U, and of O₂, F₂ and Cl₂, each have a shift that is fitted to measured formation enthalpies.", "The relaxed crystal is itself among the listed phases, one from the Materials Project.", "Its gap is called direct or indirect in the zone of the magnetic cell, which is twice as large as the crystal's primitive cell and folds its bands.", "In our tests on oxides, the gap in r²SCAN with a U missed measured ones by 0.5 eV on average, and was about as often too wide as too narrow.", "r²SCAN+U can choose the wrong magnetic order, or give one to a crystal that really has none."], "caution": "Some of these results are doubtful; see the notes after them.", "values": {"formation_energy_eV_per_atom": -2.378, "energy_above_hull_meV_per_atom": 0, "band_gap_eV": 3.22, "gap_is_direct": false, "least_direct_gap_eV": 3.26, "density_g_per_cm3": 6.35, "volume_Å3_per_atom": 12.57, "magnetic_order": "antiferromagnetic", "kind_of_order_is_decided_in_this_method": true, "net_moment_μB_per_formula_unit": 0.0, "formation_energy_with_spin_orbit_eV_per_atom": -2.369, "band_gap_with_spin_orbit_eV": 3.23, "dimensions_of_bonding": 3, "is_polar": false, "nearest_neighbours_Å": {"Te–O": 1.93, "Cr–O": 1.99, "Gd–O": 2.34}, "neighbours": {"Gd": "6 O at 2.34 Å [GdO₆ octahedron]", "Cr": "6 O at 1.99 Å [CrO₆ octahedron, angles 80 to 94°]", "Te": "6 O at 1.93 Å [TeO₆ octahedron, angles 83 to 93°]", "O": "1 Te at 1.93 Å, 1 Cr at 1.99 Å (Te–O–Cr 98°) and 1 Gd at 2.34 Å"}, "shortest_distances_of_other_pairs_Å": {"Gd–Cr": 3.86}, "lowest_mixture_of_other_formulas": [{"formula": "Cr2TeO6", "space_group": "P4_2/mnm", "share_of_atoms": 0.5, "formation_energy_eV_per_atom": -1.906}, {"formula": "Gd2TeO6", "space_group": "P2_12_12_1", "share_of_atoms": 0.5, "formation_energy_eV_per_atom": -2.817, "structure_is_from": "the Materials Project"}], "energy_above_that_mixture_meV_per_atom": -16}, "structure": {"cell": {"a": 5.137, "c": 9.899}, "sites": [["Gd", "2b", 0, 0, 0], ["Cr", "2c", "1/3", "2/3", 0.25], ["Te", "2d", "2/3", "1/3", 0.25], ["O", "12i", 0.0089, 0.3684, 0.6418]], "relaxed_in": "r²SCAN+U (U = 1 eV on Cr)", "before_relaxation": {"source": "a calculated one from the Materials Project", "space_group": "P-31c", "cell": {"a": 5.136, "c": 9.878}, "sites": [["Gd", "2b", 0, 0, 0], ["Cr", "2c", "1/3", "2/3", 0.25], ["Te", "2d", "2/3", "1/3", 0.25], ["O", "12i", 0.0089, 0.3689, 0.6417]]}}, "notes_on_the_results": {"notes": ["Through its 6 O, Gd shares corners with 6 Cr and 6 Te. Through its 6 O, Cr shares edges with 3 Te, and corners with 6 Gd. Through its 6 O, Te shares edges with 3 Cr, and corners with 6 Gd.", "The formation energy is relative to ferromagnetic hcp Gd, Cr's fitted energy, trigonal Te and O₂'s fitted energy.", "Learned potentials relaxed some other structures of this formula and put them higher, and DFT didn't calculate them, so one may still be lower.", "Occupations of the d shells' natural orbitals, out of 1 for each spin, with U = 1 eV on Cr: Cr, majority 0.98 × 3, 0.30 × 2 and minority 0.24 × 2, 0.09 × 2, 0.08."]}, "run_times": {"relaxation_and_ground_state": ["r²SCAN+U single point, 6 runs (18 atoms, 48 k-points, spin-polarised): from 13 s to 21 s (light settings) on 4 vCPUs (AMD EPYC), summing to 95 s.", "r²SCAN+U single point, 6 runs (spin-polarised): from 12 s (36 atoms, 24 k-points, light settings) to 51 s (36 atoms, 128 k-points) on 16 vCPUs (AMD EPYC), summing to 2.1 min.", "r²SCAN+U relaxation (18 atoms, 48 k-points, spin-polarised, 5 steps): 10 s on 16 vCPUs (AMD EPYC).", "r²SCAN+U single point with band energies, 3 runs (36 atoms, spin-polarised): from 20 s (16 k-points, bands at 11 k-points) to 75 s (128 k-points, bands at 46 k-points) on 16 vCPUs (AMD EPYC), summing to 2.8 min.", "r²SCAN+U+SOC single point with band energies (36 atoms, 16 k-points, bands at 11 k-points): 18 min on 16 vCPUs (AMD EPYC).", "Together these used 6.3 vCPU-hours."]}}